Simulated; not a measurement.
{"formula": "Li3N", "space_group": "P6/mmm", "property": "the gap in a hybrid whose exact exchange follows the crystal's screening at every distance", "method": {"name": "a range-separated dielectric-dependent hybrid, starting from the crystal as relaxed in r²SCAN", "program": "dft", "run_in": "DD-RSH-CAM", "in_general": "DD-RSH-CAM (Chen et al., 2018, Phys. Rev. Materials 2, 073803) has full exact exchange at short range, and at long range a share 1/ε∞, by r²SCAN. Elements beyond Ni bring spin–orbit coupling, except beside some lanthanides. Zero-point motion is omitted. On 37 semiconductors without O or Cu, at measured cells, its mean error was 0.16 eV, and plain HSE06's 0.22. Many oxides' gaps are 0.5 to 1 eV too wide. The DFT code gives the permittivity, the screening and the levels. Our own scripts fit the range, and find the band edges, taking levels between the k-mesh's points from a like hybrid of shorter range."}, "notes": ["The DFT code calculated the crystal as relaxed in r²SCAN, with no atom moved, and made its orbitals self-consistent in the dielectric-dependent hybrid DD-RSH-CAM. Here its share of exact exchange falls from 100% at short range to 19.6% at long range, and the rest is PBE's. The share is half way down when two electrons are 0.43 Å apart."], "structure": {"cell": {"a": 3.61, "c": 3.856}, "sites": [["Li", "1a", 0, 0, 0], ["Li", "2d", "1/3", "2/3", 0.5], ["N", "1b", 0, 0, 0.5]], "relaxed_in": "r²SCAN", "starting_structure": "a measured one from the Crystallography Open Database"}, "values": {"band_gap_by_DD-RSH-CAM_in_eV": 2.7, "excess_of_the_least_direct_gap_over_the_band_gap_by_DD-RSH-CAM_in_eV": 0.21, "electronic_permittivity_by_r²SCAN": 5.11, "inverse_range_of_the_screening_in_Å⁻¹": 1.11}, "notes_on_the_results": {"notes": ["The share at long range is the inverse of the electronic permittivity, which by perturbation theory in r²SCAN is 5.11, the mean of the principal values 4.95, 5.20 and 5.20.", "The inverse range, μ = 1.11 Å⁻¹, is fitted to the screening, as calculated at 198 wavevectors in the random-phase approximation on r²SCAN's bands.", "Band gap in DD-RSH-CAM, without spin–orbit coupling: 2.70 eV, indirect, from A to Γ. The least direct gap is 2.92 eV, at Γ."]}, "run_times": {"this_calculation": ["r²SCAN DFPT permittivity and Born charges with their ground state (4 atoms, 448 k-points, 8×8×8 k-mesh for the field's response in a reduced basis): 33 s on 4 vCPUs (Intel Xeon).", "RPA@r²SCAN dielectric matrix at one q-point with its ground state (4 atoms, 18 k-points, 391 empty bands, 150 eV screening cutoff): 3 s on 4 vCPUs (AMD EPYC).", "DD-RSH-CAM single point (4 atoms, 448 k-points): 11 s on 16 vCPUs (AMD EPYC).", "DD-RSH-CAM's screened stand-in single point with band energies (4 atoms, 448 k-points, bands at 4 k-points): 26 s on 16 vCPUs (AMD EPYC).", "Together these used 12 vCPU-minutes."]}}